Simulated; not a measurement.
{"material": "amorphous In₀.₉P₀.₁O₁.₆ on Si", "family": "amorphous insulators on silicon, germanium and other cubic channels", "design": {"channel": "Si", "host": "In", "guest": "P", "share": 0.1, "nitrogen": 0}, "what": "one cell of amorphous In₀.₉P₀.₁O₁.₆", "formula": "In40O70P4", "method": "Quenched from the melt with the learned potential PET-MAD, which also gave the vibrations, and relaxed with its cell in r²SCAN (our DFT code). The gap with vibrations is from one snapshot, so its difference from the gap at rest is noisy. A gap is at Γ. It passes over one filled level for every 20 anions, and up to as many empty ones that are spread over fewer than ten atoms. The optical permittivity is from r²SCAN in VASP.", "check_against_measurements": {"summary": "This method failed its check, against internal photoemission from one group on 12 channels and photoemission from seven groups on silicon. Between channels, a change in the insulator's conduction edge over the channel's valence edge was 0.68 eV off (root mean square), where 0.5 was allowed and predicting no change gives 0.70. A change of insulator was 0.69 eV off for electrons, against 0.64, and 0.87 for holes, against 0.92. Without silica, both were about twice as far off as predicting no change. Against internal photoemission, the conduction edges of insulators other than silica lay 0.5 eV too low on silicon, on average, and 0.5 eV too high on germanium. Barriers for holes were 0.7 eV too high on average, and Al₂O₃'s and HfO₂'s on silicon 0.9 to 2.3 eV too high. Nine of the alloy channels weren't compared, SiGe among them. The channel's gap, which the barrier for electrons subtracts, is unchecked, as are the density, the permittivity and the bonds.", "properties": {}}, "caveats": ["By our own rule, a cell is partly crystallised if its cations' strongest Bragg peak is over half a perfect crystal's. Glassy ones have 0.15 to 0.4 of it, and some lie between.", "The hybrid's gaps of these glasses can miss those of real films by about 2 eV either way. Silica's is 9.9 eV against a measured 8.9 (Afanas'ev and Stesmans, 2000)."], "quench_ps": 13.8, "partly_crystallised": false, "density_g_cm3": 6.012, "optical_permittivity_zz": 4.004, "gap_ev": {"r2scan": 1.462, "hse06": 2.469, "dielectric_dependent_pbe0": 3.193, "dielectric_dependent_pbe0_with_vibrations": 3.046}, "cations": {"In": {"anions_around": 5.3, "median_bond_angstrom": 2.139}, "P": {"anions_around": 4.0, "median_bond_angstrom": 1.535}}, "largest_force_left_ev_angstrom": 0.035, "structure_from_learned_potential": {"lattice_angstrom": [[11.716, 0.0, 0.0], [0.0, 11.716, 0.0], [0.0, 0.0, 11.716]], "sites_fractional": [["O", 0.7341, 0.2187, 0.35], ["O", 0.3259, 0.2305, 0.8193], ["O", 0.3762, 0.4273, 0.657], ["O", 0.7574, 0.4129, 0.4676], ["In", 0.0216, 0.4534, 0.6698], ["In", 0.4379, 0.6942, 0.3859], ["In", 0.0796, 0.1544, 0.5864], ["In", 0.9102, 0.241, 0.8101], ["O", 0.8706, 0.8232, 0.4478], ["O", 0.8939, 0.065, 0.7846], ["O", 0.9358, 0.8363, 0.2066], ["In", 0.4938, 0.2566, 0.8887], ["P", 0.7227, 0.0915, 0.3227], ["O", 0.8195, 0.2176, 0.9647], ["O", 0.247, 0.321, 0.3433], ["In", 0.9282, 0.7251, 0.5775], ["In", 0.7187, 0.3486, 0.044], ["O", 0.0824, 0.9882, 0.9962], ["O", 0.7209, 0.6267, 0.7912], ["In", 0.7291, 0.7091, 0.3978], ["O", 0.6644, 0.8201, 0.2697], ["In", 0.8178, 0.2505, 0.5186], ["O", 0.5567, 0.7881, 0.4837], ["In", 0.0595, 0.8245, 0.0789], ["O", 0.5911, 0.5899, 0.3478], ["O", 0.216, 0.8091, 0.1598], ["In", 0.773, 0.8726, 0.1398], ["O", 0.3959, 0.2861, 0.041], ["O", 0.918, 0.55, 0.5639], ["O", 0.734, 0.147, 0.6238], ["O", 0.7103, 0.0158, 0.4301], ["O", 0.3753, 0.8887, 0.3823], ["O", 0.2543, 0.6658, 0.939], ["In", 0.6027, 0.6464, 0.1658], ["O", 0.609, 0.1983, 0.0498], ["O", 0.0438, 0.4679, 0.2567], ["O", 0.12, 0.4761, 0.5032], ["O", 0.5939, 0.933, 0.0022], ["O", 0.1768, 0.4908, 0.7575], ["In", 0.0348, 0.37, 0.0957], ["In", 0.327, 0.6801, 0.1003], ["In", 0.1847, 0.3251, 0.8546], ["O", 0.8698, 0.4386, 0.0786], ["In", 0.6112, 0.7644, 0.657], ["O", 0.8309, 0.985, 0.0192], ["O", 0.1003, 0.7009, 0.6291], ["O", 0.1141, 0.0073, 0.3031], ["O", 0.4022, 0.0279, 0.9409], ["In", 0.7548, 0.5043, 0.6379], ["O", 0.8433, 0.5891, 0.3242], ["In", 0.1431, 0.1836, 0.3129], ["In", 0.3254, 0.9919, 0.523], ["In", 0.8954, 0.5991, 0.1584], ["O", 0.9599, 0.5626, 0.8098], ["O", 0.6284, 0.4529, 0.1661], ["O", 0.6596, 0.9293, 0.6727], ["O", 0.9973, 0.7919, 0.9118], ["In", 0.6246, 0.4084, 0.3476], ["In", 0.1022, 0.585, 0.9125], ["O", 0.0674, 0.2835, 0.7114], ["In", 0.024, 0.9471, 0.8252], ["In", 0.3877, 0.2333, 0.4077], ["O", 0.04, 0.2454, 0.9408], ["In", 0.2963, 0.0598, 0.7995], ["O", 0.4989, 0.3645, 0.4913], ["O", 0.5032, 0.6959, 0.7777], ["O", 0.899, 0.8365, 0.7119], ["In", 0.945, 0.4571, 0.4071], ["O", 0.4901, 0.3068, 0.2739], ["O", 0.1355, 0.0561, 0.7325], ["O", 0.3084, 0.7179, 0.6442], ["In", 0.2777, 0.9479, 0.2422], ["In", 0.576, 0.5642, 0.873], ["O", 0.4362, 0.9718, 0.1386], ["O", 0.0279, 0.2137, 0.1801], ["In", 0.8221, 0.9888, 0.6307], ["O", 0.4788, 0.0891, 0.4814], ["O", 0.1979, 0.8424, 0.7668], ["O", 0.8521, 0.3596, 0.6872], ["O", 0.7548, 0.6958, 0.0783], ["In", 0.552, 0.9352, 0.3741], ["In", 0.4418, 0.4275, 0.1308], ["In", 0.2062, 0.4899, 0.3328], ["In", 0.7005, 0.0773, 0.9447], ["In", 0.5653, 0.0875, 0.6509], ["In", 0.4697, 0.1628, 0.1572], ["O", 0.9528, 0.0453, 0.5177], ["O", 0.4125, 0.8206, 0.9846], ["O", 0.6107, 0.0675, 0.2544], ["P", 0.195, 0.7895, 0.6441], ["In", 0.2552, 0.5417, 0.5999], ["O", 0.312, 0.5281, 0.1935], ["O", 0.3263, 0.1201, 0.2649], ["In", 0.35, 0.7548, 0.8279], ["O", 0.4881, 0.5836, 0.0294], ["O", 0.23, 0.1404, 0.4905], ["O", 0.8279, 0.0465, 0.256], ["O", 0.0399, 0.6421, 0.0738], ["O", 0.5853, 0.1201, 0.8246], ["In", 0.8626, 0.7064, 0.8489], ["P", 0.4947, 0.387, 0.6226], ["O", 0.7395, 0.6747, 0.5733], ["O", 0.3122, 0.5906, 0.4383], ["O", 0.1605, 0.4352, 0.9924], ["In", 0.9645, 0.1118, 0.0476], ["O", 0.5215, 0.2764, 0.6847], ["O", 0.61, 0.3965, 0.9053], ["In", 0.9564, 0.9469, 0.3557], ["P", 0.4636, 0.9376, 0.0138], ["O", 0.4531, 0.7319, 0.2147], ["O", 0.983, 0.2798, 0.461], ["O", 0.1871, 0.8781, 0.5507], ["O", 0.404, 0.9847, 0.6825], ["O", 0.5784, 0.4837, 0.6565]]}, "structure_after_r2scan": {"lattice_angstrom": [[11.774, -0.069, -0.153], [-0.069, 11.816, -0.084], [-0.153, -0.084, 11.59]], "sites_fractional": [["O", 0.7359, 0.1955, 0.352], ["O", 0.3153, 0.2096, 0.8184], ["O", 0.388, 0.4565, 0.6658], ["O", 0.7602, 0.4127, 0.4663], ["In", 0.0255, 0.4428, 0.6682], ["In", 0.4448, 0.6605, 0.3805], ["In", 0.0801, 0.1259, 0.6086], ["In", 0.9063, 0.2484, 0.8131], ["O", 0.8886, 0.8074, 0.4432], ["O", 0.8611, 0.0785, 0.7937], ["O", 0.9468, 0.8167, 0.1998], ["In", 0.484, 0.2506, 0.8843], ["P", 0.7196, 0.068, 0.3317], ["O", 0.8202, 0.2331, 0.97], ["O", 0.2326, 0.3214, 0.343], ["In", 0.9244, 0.734, 0.6014], ["In", 0.7181, 0.3544, 0.0431], ["O", 0.077, 0.9886, 0.9998], ["O", 0.7433, 0.5877, 0.8098], ["In", 0.7336, 0.7134, 0.4023], ["O", 0.6811, 0.8031, 0.2502], ["In", 0.8238, 0.2495, 0.5111], ["O", 0.5531, 0.7847, 0.4609], ["In", 0.0633, 0.8208, 0.0608], ["O", 0.5995, 0.584, 0.3471], ["O", 0.2224, 0.8186, 0.1432], ["In", 0.7871, 0.8692, 0.1239], ["O", 0.3964, 0.2855, 0.0374], ["O", 0.9214, 0.5596, 0.5763], ["O", 0.7203, 0.1604, 0.6119], ["O", 0.7102, 0.9927, 0.4368], ["O", 0.3594, 0.9001, 0.3675], ["O", 0.2735, 0.6598, 0.936], ["In", 0.6211, 0.6393, 0.1614], ["O", 0.6154, 0.1972, 0.0551], ["O", 0.0428, 0.49, 0.2531], ["O", 0.1153, 0.4815, 0.5036], ["O", 0.6051, 0.9413, 0.0056], ["O", 0.1857, 0.4757, 0.7554], ["In", 0.0242, 0.3805, 0.0874], ["In", 0.3421, 0.6912, 0.1009], ["In", 0.1841, 0.308, 0.8619], ["O", 0.8688, 0.4667, 0.0642], ["In", 0.6022, 0.7819, 0.6385], ["O", 0.8381, 0.9968, 0.0189], ["O", 0.0983, 0.7159, 0.6607], ["O", 0.0959, 0.0238, 0.2893], ["O", 0.4084, 0.02, 0.9409], ["In", 0.7628, 0.5067, 0.6425], ["O", 0.8384, 0.589, 0.3264], ["In", 0.0996, 0.2018, 0.3429], ["In", 0.3266, 0.999, 0.5115], ["In", 0.9218, 0.6195, 0.18], ["O", 0.9772, 0.5269, 0.8273], ["O", 0.6341, 0.4521, 0.1669], ["O", 0.6461, 0.9421, 0.6719], ["O", 0.9539, 0.793, 0.9136], ["In", 0.625, 0.4059, 0.3497], ["In", 0.1309, 0.5667, 0.9073], ["O", 0.0655, 0.2722, 0.7128], ["In", 0.9792, 0.9507, 0.8392], ["In", 0.3782, 0.2407, 0.3967], ["O", 0.0377, 0.2451, 0.9469], ["In", 0.2858, 0.0367, 0.8031], ["O", 0.4915, 0.379, 0.4925], ["O", 0.5205, 0.6959, 0.7673], ["O", 0.9064, 0.88, 0.6871], ["In", 0.944, 0.4706, 0.4108], ["O", 0.4888, 0.3139, 0.2714], ["O", 0.1147, 0.0428, 0.7584], ["O", 0.3055, 0.7191, 0.6452], ["In", 0.2598, 0.9682, 0.2314], ["In", 0.5801, 0.5558, 0.8586], ["O", 0.4424, 0.9622, 0.1401], ["O", 0.0105, 0.2346, 0.1869], ["In", 0.8032, 0.0048, 0.619], ["O", 0.4618, 0.1156, 0.4851], ["O", 0.2264, 0.8508, 0.782], ["O", 0.8578, 0.3563, 0.6788], ["O", 0.7716, 0.6894, 0.0698], ["In", 0.5288, 0.8952, 0.3087], ["In", 0.4473, 0.4314, 0.1184], ["In", 0.2081, 0.49, 0.3248], ["In", 0.7085, 0.0871, 0.9366], ["In", 0.5537, 0.0992, 0.6453], ["In", 0.4777, 0.165, 0.1566], ["O", 0.9407, 0.0679, 0.5079], ["O", 0.4344, 0.815, 0.9832], ["O", 0.6067, 0.0501, 0.2603], ["P", 0.199, 0.7983, 0.6582], ["In", 0.252, 0.5456, 0.6024], ["O", 0.333, 0.54, 0.2023], ["O", 0.3332, 0.1272, 0.2508], ["In", 0.3702, 0.7484, 0.8258], ["O", 0.4991, 0.5885, 0.0266], ["O", 0.2077, 0.135, 0.4899], ["O", 0.8209, 0.0212, 0.2594], ["O", 0.0392, 0.6386, 0.0507], ["O", 0.5841, 0.1258, 0.8215], ["In", 0.8736, 0.6315, 0.9238], ["P", 0.4928, 0.395, 0.6254], ["O", 0.7368, 0.6833, 0.5829], ["O", 0.305, 0.5909, 0.4391], ["O", 0.1726, 0.4236, 0.0021], ["In", 0.9711, 0.1167, 0.0602], ["O", 0.5005, 0.2819, 0.6855], ["O", 0.5922, 0.3938, 0.9145], ["In", 0.9578, 0.9389, 0.3565], ["P", 0.4757, 0.9361, 0.0142], ["O", 0.4692, 0.7372, 0.222], ["O", 0.9777, 0.2969, 0.4411], ["O", 0.1871, 0.8852, 0.5644], ["O", 0.3984, 0.9909, 0.6768], ["O", 0.5913, 0.4756, 0.6653]]}, "run_times": ["r²SCAN and HSE06 on the channel's crystal in our DFT code (8 atoms): 26 s on 16 vCPUs (Intel Xeon).", "melt, quench and vibrations of the glass with PET-MAD, 6 runs (114 atoms): 1,797 to 3,970 s each on 4 vCPUs (AMD EPYC).", "r²SCAN relaxation of the glass in our DFT code, 6 runs (114 atoms): 369 to 705 s each on 16 vCPUs (AMD EPYC, Intel Xeon).", "levels of the glass in our DFT code, once with HSE06 and twice with dielectric-dependent PBE0, 6 runs (114 atoms): 285 to 582 s each on 16 vCPUs (AMD EPYC).", "melt and quench of the insulator on the channel with PET-MAD, 10 runs (234 atoms): 778 to 1,244 s each on 16 vCPUs (AMD EPYC).", "r²SCAN relaxation of the stack in our DFT code, 10 runs (234 atoms): 171 to 320 s each on 16 vCPUs (AMD EPYC, Intel Xeon)."]}